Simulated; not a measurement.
{"formula": "Ti3IrCu2", "space_group": "Cmmm", "property": "electric field gradients and quadrupole couplings", "method": {"name": "r²SCAN", "program": "dft", "known_error": "These runs use the DFT code's usual PAW data, as the ground state did."}, "notes": ["The gradients are for atoms at rest. Vzz is the tensor's principal value of largest size. A coupling is the size of eQVzz/h, for the isotope's tabulated quadrupole moment Q (Stone, IAEA, INDC(NDS)-0833, 2021). A site's number counts its element's sites in the structure's order.", "Spin–orbit coupling is left out, which can move the gradients at and beside Ir. In our tests it moved some heavy elements' by next to nothing, and Bi's in Bi₂Se₃ by over half.", "The gradients are those of the magnetic state, whose order, uneven filling of the orbitals or slight distortion can give a site a gradient or an asymmetry that the structure's symmetry forbids. Where it makes a site's atoms differ, the largest is given. An NQR line leaves out the hyperfine field of that order, which would split it.", "The remaining notes are on the crystal's structure and ground state.", "r²SCAN can give a metal moments that are too large, or that the real one lacks, and can choose the wrong order."], "caution": "Some of these results are doubtful; see the notes after them.", "structure": {"cell": {"a": 4.357, "b": 13.21, "c": 3.012}, "sites": [["Ti", "2a", 0, 0, 0], ["Ti", "4i", 0, 0.3267, 0], ["Ir", "2c", 0.5, 0, 0.5], ["Cu", "4j", 0, 0.158, 0.5]], "relaxed_in": "r²SCAN", "starting_structure": "a calculated one from the Alexandria database"}, "values": {"sites": {"Ti1": {"Vzz_1e21_V_per_m2": 2.98, "asymmetry": 0.3, "isotope": "49Ti", "quadrupole_coupling_size_MHz": 17.8, "highest_NQR_line_MHz": 3.78}, "Ti2": {"Vzz_1e21_V_per_m2": -1.23, "asymmetry": 0.49, "isotope": "49Ti", "quadrupole_coupling_size_MHz": 7.33, "highest_NQR_line_MHz": 1.53}, "Ir": {"Vzz_1e21_V_per_m2": -9.66, "asymmetry": 0.8, "Vzz_axis": "along b", "isotope": "191Ir", "quadrupole_coupling_size_MHz": 191, "highest_NQR_line_MHz": 105}, "Cu": {"Vzz_1e21_V_per_m2": -0.98, "asymmetry": 0.66, "isotope": "63Cu", "quadrupole_coupling_size_MHz": 5.23, "highest_NQR_line_MHz": 2.8}}}, "ground_state": {"method": "r²SCAN", "program": "dft", "energy_above_hull_meV_per_atom": 53, "magnetic_order": "antiferromagnetic"}, "notes_on_the_results": {"notes": ["By Löwdin's projections in the DFT code, Ir's d orbitals hold 7.99 electrons, and dxy + dx²−y² − (dxz + dyz)/2 − dz² is −0.05, with z along the axis of Vzz. These counts move charge from anions to cations, so they compare only between sites with like neighbours, and to about 0.03 electron. A positive imbalance makes Vzz more positive, but uneven p orbitals, which aren't counted, often outweigh it.", "The gradient at Ir is less sure than the known error says.", "At Ti1, Ti2 and Cu, a coarser mesh of k-points may change the gradient by up to a quarter, or by 0.04 × 10²¹ V/m² where it is small."]}, "run_times": {"this_property": ["r²SCAN single point with electric field gradients (12 atoms, 1,056 k-points, spin-polarised): 67 s on 16 vCPUs (Intel Xeon).", "r²SCAN single point with electric field gradients on a coarser k-mesh as a check (12 atoms, 528 k-points, spin-polarised): 2.2 min on 4 vCPUs (Intel Xeon).", "r²SCAN single point (12 atoms, 540 k-points, spin-polarised): 33 s on 16 vCPUs (AMD EPYC).", "Together these used 35 vCPU-minutes."]}}